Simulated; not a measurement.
{"formula": "Ca3In2P4", "space_group": "Pnnm", "property": "infrared spectrum", "method": {"name": "r²SCAN, from the harmonic vibrations at Γ and the Born charges", "program": "dft", "known_error": "In our tests of r²SCAN on 200 measured infrared and Raman lines of 41 crystals, half of the frequencies were within 1.6% and nine in ten within 7%, soft ones worst, but no intensity was compared with a measurement."}, "notes": ["By symmetry, the optical modes are 8Ag + 8B1g + 4B2g + 4B3g, seen in Raman spectra alone; 4B1u + 9B2u + 9B3u, seen in infrared spectra alone; and 5Au, seen in neither.", "Only a few kinds of bond are examined in naming a mode's motion, so it may also stretch others.", "The lines are at their harmonic, transverse frequencies. Stability away from Γ wasn't calculated. Intensities are areas, averaged over directions and for a mole of the formula as it's written. A relative one has the largest as 100, and is null where symmetry forbids the line. Brackets give the direction of the field that is absorbed. Only the main shares of the kinetic energy are given.", "The remaining notes are on the crystal's structure and ground state.", "The gap in r²SCAN is typically 20 to 30% too narrow, by our tests."], "caution": "Some of these results are doubtful; see the notes after them.", "values": {"infrared_active_lines": 22, "strongest_line_cm-1": 252, "its_intensity_km_per_mol": 1087, "total_intensity_km_per_mol": 5164, "highest_polar_longitudinal_frequency_cm-1": 348, "lines": [{"frequency_cm-1": 44, "symmetry": "B2u (∥ b)", "relative_intensity": 0, "raman_active": false, "kinetic_energy": "In 62%, P 26%"}, {"frequency_cm-1": 64, "symmetry": "Au", "relative_intensity": null, "raman_active": false, "kinetic_energy": "In 71%, P 18%"}, {"frequency_cm-1": 64, "symmetry": "B2g", "relative_intensity": null, "raman_active": true, "kinetic_energy": "In 75%"}, {"frequency_cm-1": 70, "symmetry": "Ag", "relative_intensity": null, "raman_active": true, "kinetic_energy": "Ca 83%"}, {"frequency_cm-1": 73, "symmetry": "B3u (∥ a)", "relative_intensity": 17, "raman_active": false, "kinetic_energy": "Ca 84%"}, {"frequency_cm-1": 77, "symmetry": "B3g", "relative_intensity": null, "raman_active": true, "kinetic_energy": "In 90%"}, {"frequency_cm-1": 91, "symmetry": "B3u (∥ a)", "relative_intensity": 4, "raman_active": false, "kinetic_energy": "In 76%, P 19%"}, {"frequency_cm-1": 96, "symmetry": "Ag", "relative_intensity": null, "raman_active": true, "kinetic_energy": "In 64%, P 29%"}, {"frequency_cm-1": 99, "symmetry": "B1g", "relative_intensity": null, "raman_active": true, "kinetic_energy": "Ca 46%, In 46%"}, {"frequency_cm-1": 104, "symmetry": "B2u (∥ b)", "relative_intensity": 0, "raman_active": false, "kinetic_energy": "Ca 83%"}, {"frequency_cm-1": 105, "symmetry": "B1g", "relative_intensity": null, "raman_active": true, "kinetic_energy": "In 76%, P 24%"}, {"frequency_cm-1": 107, "symmetry": "Ag", "relative_intensity": null, "raman_active": true, "kinetic_energy": "In 59%, Ca 21%, P 20%"}, {"frequency_cm-1": 120, "symmetry": "Au", "relative_intensity": null, "raman_active": false, "kinetic_energy": "Ca 57%, P 28%, In 15%"}, {"frequency_cm-1": 126, "symmetry": "B1u (∥ c)", "relative_intensity": 0, "raman_active": false, "kinetic_energy": "In 42%, Ca 41%, P 17%"}, {"frequency_cm-1": 129, "symmetry": "B1g", "relative_intensity": null, "raman_active": true, "kinetic_energy": "Ca 44%, In 35%, P 21%"}, {"frequency_cm-1": 130, "symmetry": "B2g", "relative_intensity": null, "raman_active": true, "kinetic_energy": "Ca 69%, P 16%, In 15%"}, {"frequency_cm-1": 137, "symmetry": "B3g", "relative_intensity": null, "raman_active": true, "kinetic_energy": "Ca 79%, P 20%"}, {"frequency_cm-1": 139, "symmetry": "B3u (∥ a)", "relative_intensity": 28, "raman_active": false, "kinetic_energy": "Ca 54%, P 34%"}, {"frequency_cm-1": 145, "symmetry": "Ag", "relative_intensity": null, "raman_active": true, "kinetic_energy": "P 71%, In 24%"}, {"frequency_cm-1": 151, "symmetry": "B2u (∥ b)", "relative_intensity": 16, "raman_active": false, "kinetic_energy": "P 54%, Ca 43%"}, {"frequency_cm-1": 152, "symmetry": "B1g", "relative_intensity": null, "raman_active": true, "kinetic_energy": "P 58%, Ca 30%"}, {"frequency_cm-1": 153, "symmetry": "B3u (∥ a)", "relative_intensity": 9, "raman_active": false, "kinetic_energy": "P 55%, Ca 34%"}, {"frequency_cm-1": 156, "symmetry": "B2u (∥ b)", "relative_intensity": 0, "raman_active": false, "kinetic_energy": "Ca 56%, P 22%, In 22%"}, {"frequency_cm-1": 164, "symmetry": "B3u (∥ a)", "relative_intensity": 17, "raman_active": false, "kinetic_energy": "Ca 89%"}, {"frequency_cm-1": 169, "symmetry": "B1u (∥ c)", "relative_intensity": 4, "raman_active": false, "kinetic_energy": "Ca 88%"}, {"frequency_cm-1": 175, "symmetry": "Au", "relative_intensity": null, "raman_active": false, "kinetic_energy": "Ca 89%"}, {"frequency_cm-1": 194, "symmetry": "B1g", "relative_intensity": null, "raman_active": true, "kinetic_energy": "Ca 51%, P 39%"}, {"frequency_cm-1": 194, "symmetry": "B2u (∥ b)", "relative_intensity": 2, "raman_active": false, "kinetic_energy": "Ca 71%, In 22%"}, {"frequency_cm-1": 196, "symmetry": "Ag", "relative_intensity": null, "raman_active": true, "kinetic_energy": "Ca 78%"}, {"frequency_cm-1": 233, "symmetry": "B2g", "relative_intensity": null, "raman_active": true, "kinetic_energy": "P 85%"}, {"frequency_cm-1": 235, "symmetry": "B3g", "relative_intensity": null, "raman_active": true, "kinetic_energy": "P 81%, Ca 18%"}, {"frequency_cm-1": 237, "symmetry": "B2u (∥ b)", "relative_intensity": 36, "raman_active": false, "kinetic_energy": "Ca 84%"}, {"frequency_cm-1": 237, "symmetry": "B3u (∥ a)", "relative_intensity": 0, "raman_active": false, "kinetic_energy": "Ca 76%"}, {"frequency_cm-1": 252, "symmetry": "B2u (∥ b)", "relative_intensity": 100, "raman_active": false, "kinetic_energy": "P 79%", "motion": "stretches In–P"}, {"frequency_cm-1": 264, "symmetry": "Ag", "relative_intensity": null, "raman_active": true, "kinetic_energy": "P 81%, In 18%", "motion": "stretches In–P"}, {"frequency_cm-1": 265, "symmetry": "Au", "relative_intensity": null, "raman_active": false, "kinetic_energy": "P 65%, Ca 31%"}, {"frequency_cm-1": 267, "symmetry": "B3u (∥ a)", "relative_intensity": 30, "raman_active": false, "kinetic_energy": "P 79%, Ca 16%", "motion": "stretches In–P"}, {"frequency_cm-1": 269, "symmetry": "B1u (∥ c)", "relative_intensity": 91, "raman_active": false, "kinetic_energy": "P 58%, Ca 42%"}, {"frequency_cm-1": 271, "symmetry": "B1u (∥ c)", "relative_intensity": 71, "raman_active": false, "kinetic_energy": "P 87%", "motion": "stretches In–P"}, {"frequency_cm-1": 272, "symmetry": "B2g", "relative_intensity": null, "raman_active": true, "kinetic_energy": "P 85%", "motion": "stretches In–P"}, {"frequency_cm-1": 274, "symmetry": "B3g", "relative_intensity": null, "raman_active": true, "kinetic_energy": "P 88%", "motion": "stretches In–P"}, {"frequency_cm-1": 277, "symmetry": "Au", "relative_intensity": null, "raman_active": false, "kinetic_energy": "P 82%", "motion": "stretches In–P"}, {"frequency_cm-1": 279, "symmetry": "B2u (∥ b)", "relative_intensity": 2, "raman_active": false, "kinetic_energy": "P 82%, In 17%", "motion": "stretches In–P"}, {"frequency_cm-1": 288, "symmetry": "B1g", "relative_intensity": null, "raman_active": true, "kinetic_energy": "P 86%", "motion": "stretches In–P"}, {"frequency_cm-1": 288, "symmetry": "B3u (∥ a)", "relative_intensity": 23, "raman_active": false, "kinetic_energy": "P 88%", "motion": "stretches In–P"}, {"frequency_cm-1": 297, "symmetry": "Ag", "relative_intensity": null, "raman_active": true, "kinetic_energy": "P 95%", "motion": "stretches In–P"}, {"frequency_cm-1": 311, "symmetry": "B1g", "relative_intensity": null, "raman_active": true, "kinetic_energy": "P 91%", "motion": "stretches In–P"}, {"frequency_cm-1": 313, "symmetry": "B2u (∥ b)", "relative_intensity": 13, "raman_active": false, "kinetic_energy": "P 80%, Ca 18%", "motion": "stretches In–P"}, {"frequency_cm-1": 316, "symmetry": "Ag", "relative_intensity": null, "raman_active": true, "kinetic_energy": "P 91%", "motion": "stretches In–P"}, {"frequency_cm-1": 325, "symmetry": "B1g", "relative_intensity": null, "raman_active": true, "kinetic_energy": "P 73%, Ca 23%", "motion": "stretches In–P"}, {"frequency_cm-1": 336, "symmetry": "B3u (∥ a)", "relative_intensity": 11, "raman_active": false, "kinetic_energy": "P 76%", "motion": "stretches In–P"}]}, "structure": {"cell": {"a": 6.523, "b": 15.802, "c": 4.188}, "sites": [["Ca", "2a", 0, 0, 0], ["Ca", "4g", 0.2711, 0.1953, 0], ["In", "4g", 0.1374, 0.4116, 0], ["P", "4g", 0.2363, 0.8283, 0], ["P", "4g", 0.2528, 0.569, 0]], "relaxed_in": "r²SCAN", "starting_structure": "a calculated one from the Alexandria database"}, "ground_state": {"method": "r²SCAN", "program": "dft", "energy_above_hull_meV_per_atom": 0, "magnetic_order": "none"}, "notes_on_the_results": {"notes": ["The second strongest line, at 269 cm⁻¹, is 91% as strong as the strongest, so a small error could make them change places.", "The Born charges, as means over directions and each element's atoms, are 2.41 for Ca, 2.45 for In and −3.03 for P. A line's dipole needn't follow from the mean Born charges, since their principal values run from 1.64 to 3.15 for Ca.", "The remaining notes are on the crystal's structure and ground state.", "Learned potentials relaxed some other structures of this formula and put them higher, and DFT didn't calculate them, so one may still be lower."]}, "run_times": {"this_property": ["r²SCAN DFPT Γ-point phonons, permittivity and Born charges with their ground state (18 atoms, 48 k-points, 231-point k-mesh for the density and further k-points of its own for the field's response): 3.5 min on 16 vCPUs (AMD EPYC)."]}}